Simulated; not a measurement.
{"material": "amorphous Dy₀.₈Hf₀.₂O₁.₆ on 4H-SiC", "family": "amorphous insulators on GaN and silicon carbide", "design": {"channel": "4H-SiC", "host": "Dy", "guest": "Hf", "share": 0.2, "nitrogen": 0}, "what": "one cell of amorphous Dy₀.₈Hf₀.₂O₁.₆", "formula": "Dy32Hf8O64", "method": "Quenched from the melt with the learned potential PET-MAD, which also gave the vibrations, and relaxed with its cell in r²SCAN (our DFT code). The gap with vibrations is from one snapshot, so its difference from the gap at rest is noisy. A gap is at Γ. It passes over one filled level for every 20 anions, and up to as many empty ones that are spread over fewer than ten atoms. The optical permittivity is from r²SCAN in VASP.", "check_against_measurements": {"summary": "Barriers for holes were compared with 18 photoemission values from three groups, mostly of simple oxides on GaN. A change of insulator within one group's values was 0.63 eV off, against 1.03 eV for predicting no change, but among the metal oxides alone it was hardly better than predicting no change. Barriers for electrons failed the same check (1.6 eV off, no better than no change), and oxynitrides, the interface's own dipole and the other properties are unchecked.", "properties": {"barrier for holes": {"bar": "missed, with an error in a change of 0.63 eV, where 0.5 was allowed and predicting no change gives 1.03", "least_change_taken_as_resolved": "0.65 eV"}}, "failed": {"barrier for electrons": "an error in a change of 1.63 eV, against a bar of 0.50 and 1.60 for predicting no change"}}, "known_limit": "Against 12 measured cases on GaN and SiC, ten of this method's conduction edges were within about 0.8 eV, as often high as low. MgO's was about 3 eV too low, and that of an oxide of Al and Ti 1.5 eV too high. So a change in the barrier for electrons between insulators was no better than predicting none. Where our DFT code holds a lanthanide's 4f shell in the core, it uses pslibrary's PAW files with an added f projector. That projector was set by agreement with VASP, so a repeat in VASP isn't wholly independent.", "caveats": ["The learned potential treated Dy as Y. DFT has Dy with its 4f shell in the core, so the edges leave out any 4f levels.", "By our own rule, a cell is partly crystallised if its cations' strongest Bragg peak is over half a perfect crystal's. Glassy ones have 0.15 to 0.4 of it, and some lie between.", "The hybrid's gaps of these glasses can miss those of real films by about 2 eV either way. Silica's is 9.9 eV against a measured 8.9 (Afanas'ev and Stesmans, 2000), and MgO's barriers on GaN are 2.3 eV for holes and 0.1 for electrons, against a measured 1.2 and 2.8 (Supardan and colleagues, 2019)."], "quench_ps": 13.8, "partly_crystallised": true, "density_g_cm3": 8.746, "optical_permittivity_zz": 4.026, "gap_ev": {"r2scan": 4.107, "hse06": 5.106, "dielectric_dependent_pbe0": 5.833, "dielectric_dependent_pbe0_with_vibrations": 5.361}, "cations": {"Dy": {"anions_around": 6.469, "median_bond_angstrom": 2.307}, "Hf": {"anions_around": 6.125, "median_bond_angstrom": 2.114}}, "largest_force_left_ev_angstrom": 0.212, "structure_from_learned_potential": {"lattice_angstrom": [[11.465, 0.0, 0.0], [0.0, 11.465, 0.0], [0.0, 0.0, 11.465]], "sites_fractional": [["O", 0.5979, 0.5067, 0.3745], ["Dy", 0.4253, 0.3759, 0.1478], ["Dy", 0.5876, 0.2551, 0.8326], ["O", 0.4482, 0.0009, 0.0637], ["Dy", 0.6087, 0.0869, 0.1155], ["O", 0.9242, 0.2164, 0.4837], ["O", 0.556, 0.0452, 0.5401], ["Dy", 0.8997, 0.068, 0.2825], ["O", 0.1956, 0.7272, 0.6551], ["O", 0.0932, 0.6748, 0.1556], ["Dy", 0.4342, 0.6221, 0.4127], ["O", 0.3336, 0.02, 0.372], ["O", 0.1181, 0.7798, 0.9187], ["O", 0.7213, 0.3704, 0.9145], ["Hf", 0.0712, 0.1348, 0.5339], ["Dy", 0.3208, 0.1039, 0.9717], ["O", 0.1625, 0.0205, 0.8821], ["O", 0.7558, 0.6662, 0.2263], ["Dy", 0.2396, 0.8593, 0.4957], ["O", 0.729, 0.5728, 0.8112], ["O", 0.4295, 0.5115, 0.9944], ["Dy", 0.7404, 0.1512, 0.5528], ["O", 0.6152, 0.4552, 0.116], ["Hf", 0.9675, 0.7089, 0.8698], ["O", 0.1659, 0.2526, 0.9228], ["O", 0.3758, 0.4931, 0.5407], ["O", 0.9059, 0.7572, 0.7073], ["O", 0.5231, 0.7664, 0.3195], ["O", 0.0457, 0.8039, 0.4798], ["O", 0.6278, 0.6791, 0.0055], ["Dy", 0.2418, 0.8649, 0.7877], ["Dy", 0.2726, 0.6299, 0.0894], ["Dy", 0.3911, 0.8989, 0.2217], ["O", 0.0607, 0.0248, 0.394], ["O", 0.528, 0.2409, 0.2251], ["O", 0.5669, 0.6011, 0.6027], ["O", 0.0012, 0.5462, 0.7879], ["Dy", 0.894, 0.9011, 0.5686], ["O", 0.2318, 0.7909, 0.3133], ["Dy", 0.7753, 0.6027, 0.4067], ["Hf", 0.1218, 0.3171, 0.1125], ["O", 0.7518, 0.7729, 0.5073], ["O", 0.2374, 0.4514, 0.7658], ["O", 0.0334, 0.1748, 0.1711], ["O", 0.2745, 0.2479, 0.1642], ["Dy", 0.5542, 0.4051, 0.5538], ["Dy", 0.0042, 0.3895, 0.409], ["O", 0.0047, 0.04, 0.67], ["Hf", 0.0871, 0.4149, 0.8666], ["Dy", 0.5603, 0.637, 0.1788], ["Dy", 0.1956, 0.1087, 0.2776], ["O", 0.5086, 0.4431, 0.8017], ["Dy", 0.6181, 0.8953, 0.4315], ["Dy", 0.0565, 0.9432, 0.0249], ["O", 0.2166, 0.99, 0.1264], ["Dy", 0.4008, 0.0877, 0.6591], ["O", 0.9392, 0.0898, 0.9322], ["O", 0.3978, 0.9882, 0.8291], ["Dy", 0.8468, 0.2447, 0.9987], ["Hf", 0.3578, 0.3883, 0.88], ["O", 0.5647, 0.0018, 0.2835], ["O", 0.9697, 0.6316, 0.3537], ["O", 0.8972, 0.8567, 0.9386], ["O", 0.6778, 0.9235, 0.0392], ["Dy", 0.7678, 0.9758, 0.859], ["Dy", 0.9459, 0.5441, 0.1671], ["O", 0.6414, 0.2676, 0.4359], ["O", 0.9512, 0.8918, 0.1988], ["Dy", 0.6979, 0.7094, 0.6876], ["O", 0.64, 0.8436, 0.8016], ["O", 0.161, 0.249, 0.4308], ["Dy", 0.5059, 0.844, 0.9383], ["Dy", 0.8252, 0.4312, 0.7352], ["Hf", 0.0587, 0.1411, 0.8066], ["Dy", 0.0327, 0.6345, 0.5876], ["Dy", 0.4851, 0.1502, 0.389], ["Dy", 0.6863, 0.3482, 0.2693], ["O", 0.7757, 0.0128, 0.6745], ["O", 0.8929, 0.6348, 0.0059], ["O", 0.088, 0.4248, 0.2384], ["O", 0.8481, 0.437, 0.3032], ["Dy", 0.2521, 0.3559, 0.5792], ["O", 0.3973, 0.763, 0.5364], ["O", 0.4119, 0.7556, 0.0963], ["Dy", 0.7894, 0.7815, 0.0831], ["O", 0.7783, 0.1866, 0.176], ["O", 0.4459, 0.268, 0.9871], ["O", 0.6904, 0.1371, 0.9342], ["O", 0.7923, 0.0027, 0.4247], ["Dy", 0.3763, 0.6334, 0.6815], ["O", 0.3797, 0.5495, 0.2325], ["O", 0.982, 0.3942, 0.0227], ["O", 0.2096, 0.4543, 0.0028], ["O", 0.3919, 0.2383, 0.778], ["Hf", 0.615, 0.5151, 0.9386], ["O", 0.4138, 0.2528, 0.5363], ["O", 0.8584, 0.5196, 0.5664], ["Hf", 0.0568, 0.7736, 0.2966], ["O", 0.6865, 0.3021, 0.6725], ["O", 0.1129, 0.4776, 0.5293], ["O", 0.378, 0.7393, 0.836], ["O", 0.9577, 0.3011, 0.8112], ["O", 0.1397, 0.2274, 0.6716], ["O", 0.2423, 0.996, 0.6244]]}, "structure_after_r2scan": {"lattice_angstrom": [[11.395, -0.036, -0.186], [-0.036, 11.16, 0.219], [-0.186, 0.219, 11.433]], "sites_fractional": [["O", 0.6355, 0.5066, 0.3593], ["Dy", 0.4342, 0.3706, 0.1424], ["Dy", 0.5823, 0.2772, 0.8211], ["O", 0.4451, 0.006, 0.05], ["Dy", 0.6073, 0.0969, 0.1024], ["O", 0.9469, 0.1781, 0.4735], ["O", 0.5783, 0.0347, 0.5386], ["Dy", 0.8994, 0.082, 0.2926], ["O", 0.2241, 0.7256, 0.6271], ["O", 0.1015, 0.7328, 0.1482], ["Dy", 0.2697, 0.5574, 0.3756], ["O", 0.345, 0.0117, 0.3656], ["O", 0.093, 0.7614, 0.8969], ["O", 0.7163, 0.3886, 0.9033], ["Hf", 0.1152, 0.0899, 0.5375], ["Dy", 0.3009, 0.104, 0.9632], ["O", 0.1401, 0.019, 0.8787], ["O", 0.6869, 0.7429, 0.2832], ["Dy", 0.3299, 0.8377, 0.486], ["O", 0.7373, 0.6102, 0.8274], ["O", 0.4129, 0.5128, 0.9932], ["Dy", 0.7539, 0.1478, 0.5522], ["O", 0.6146, 0.4629, 0.1154], ["Hf", 0.9101, 0.6982, 0.8744], ["O", 0.192, 0.2798, 0.9334], ["O", 0.3839, 0.4978, 0.539], ["O", 0.8503, 0.8013, 0.7369], ["O", 0.4542, 0.7737, 0.3504], ["O", 0.9919, 0.745, 0.4857], ["O", 0.6146, 0.6914, 0.0276], ["Dy", 0.2149, 0.8757, 0.7664], ["Dy", 0.2541, 0.6679, 0.0101], ["Dy", 0.39, 0.9076, 0.2083], ["O", 0.073, 0.9816, 0.3912], ["O", 0.5454, 0.241, 0.2222], ["O", 0.6805, 0.5475, 0.5978], ["O", 0.9824, 0.552, 0.7843], ["Dy", 0.8973, 0.8859, 0.5697], ["O", 0.207, 0.7436, 0.3675], ["Dy", 0.7923, 0.608, 0.4221], ["Hf", 0.1336, 0.3358, 0.1248], ["O", 0.7463, 0.7698, 0.5229], ["O", 0.2224, 0.4616, 0.7587], ["O", 0.0405, 0.213, 0.2181], ["O", 0.2802, 0.2451, 0.1645], ["Dy", 0.5663, 0.4138, 0.5178], ["Dy", 0.0126, 0.3608, 0.4145], ["O", 0.0517, 0.9738, 0.6649], ["Hf", 0.0727, 0.4125, 0.8685], ["Dy", 0.5352, 0.6395, 0.2181], ["Dy", 0.1985, 0.1041, 0.2772], ["O", 0.4993, 0.4742, 0.8014], ["Dy", 0.6238, 0.8712, 0.4081], ["Dy", 0.0519, 0.916, 0.0284], ["O", 0.2156, 0.992, 0.124], ["Dy", 0.4338, 0.0753, 0.6634], ["O", 0.9335, 0.0847, 0.9438], ["O", 0.3713, 0.9872, 0.8259], ["Dy", 0.8425, 0.2488, 0.9864], ["Hf", 0.3452, 0.3893, 0.8809], ["O", 0.5643, 0.9973, 0.2678], ["O", 0.9135, 0.6877, 0.2784], ["O", 0.8821, 0.846, 0.964], ["O", 0.6745, 0.9277, 0.0396], ["Dy", 0.7645, 0.9719, 0.8679], ["Dy", 0.9818, 0.5611, 0.1632], ["O", 0.6643, 0.264, 0.4238], ["O", 0.9456, 0.9216, 0.1979], ["Dy", 0.6614, 0.731, 0.6841], ["O", 0.611, 0.8837, 0.7933], ["O", 0.1877, 0.2244, 0.4409], ["Dy", 0.4976, 0.8527, 0.9426], ["Dy", 0.8027, 0.4524, 0.715], ["Hf", 0.0097, 0.1148, 0.784], ["Dy", 0.0652, 0.6016, 0.6042], ["Dy", 0.5022, 0.1431, 0.3841], ["Dy", 0.7088, 0.3569, 0.2588], ["O", 0.8508, 0.067, 0.7083], ["O", 0.8625, 0.6235, 0.0296], ["O", 0.1316, 0.4508, 0.2547], ["O", 0.8808, 0.4442, 0.2938], ["Dy", 0.2744, 0.3314, 0.594], ["O", 0.475, 0.7603, 0.6044], ["O", 0.3989, 0.7528, 0.1026], ["Dy", 0.7811, 0.7838, 0.1213], ["O", 0.7836, 0.1913, 0.1656], ["O", 0.4464, 0.2658, 0.9756], ["O", 0.6826, 0.1444, 0.9193], ["O", 0.7948, 0.9942, 0.4307], ["Dy", 0.3765, 0.6226, 0.6947], ["O", 0.3951, 0.5085, 0.2592], ["O", 0.9826, 0.3864, 0.0264], ["O", 0.1788, 0.4881, 0.0052], ["O", 0.3835, 0.2541, 0.7578], ["Hf", 0.613, 0.5343, 0.9504], ["O", 0.4312, 0.2423, 0.5305], ["O", 0.9131, 0.4825, 0.5466], ["Hf", 0.0448, 0.8021, 0.3118], ["O", 0.6811, 0.2986, 0.6623], ["O", 0.1483, 0.4705, 0.5021], ["O", 0.3456, 0.7362, 0.8528], ["O", 0.95, 0.2961, 0.8096], ["O", 0.1239, 0.206, 0.6707], ["O", 0.2734, 0.9959, 0.5948]]}, "run_times": ["r²SCAN and HSE06 on the channel's crystal in our DFT code (8 atoms): 8 s on 16 vCPUs (Intel Xeon).", "melt, quench and vibrations of the glass with PET-MAD, 6 runs (104 atoms): 1,430 to 1,929 s each on 4 vCPUs (AMD EPYC).", "r²SCAN relaxation of the glass in our DFT code, 6 runs (104 atoms): 166 to 786 s each on 16 vCPUs (AMD EPYC, Intel Xeon).", "levels of the glass in our DFT code, once with HSE06 and twice with dielectric-dependent PBE0, 6 runs (104 atoms): 301 to 602 s each on 16 vCPUs (AMD EPYC, Intel Xeon).", "melt and quench of the insulator on the channel with PET-MAD, 10 runs (271 atoms): 616 to 1,399 s each on 16 vCPUs (AMD EPYC, Intel Xeon).", "r²SCAN relaxation of the stack in our DFT code, 10 runs (367 atoms): 161 to 451 s each on 16 vCPUs (AMD EPYC)."]}